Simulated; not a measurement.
{"film": "amorphous InGaZnO₄", "defect": "one added H", "method": "Plane-wave PAW DFT in VASP 6.6.1, with the potentials In_d, Ga_d_GW, Zn, O and H, at 450 eV, in a periodic amorphous cell of about 72 metal atoms, made self-consistent at the one k-point (¼, ¼, ¼). Each run begins with a rough one in PBEsol, which in a charged cell gives a BRMIX warning, as it starts from neutral atoms. Every run is a single point at a structure that r²SCAN relaxed in our DFT code, in a cell that a learned potential had quenched. A defect's structure is a minimum from a search about one site. It needn't be the lowest there, nor its charge the stable one. The cell has one defect for about 100 O, and a uniform background cancels any charge. Its O are matched to the perfect film's by the least movement, which also names any vacant site, and a distance from the defect is from the nearest of that site and its H. The O K edge is the absorption of X-rays by one O's 1s electron, in the dipole approximation, as the mean of three polarisations. The cell is made self-consistent, without spin, with a whole 1s electron or half of one taken from that O and from the cell, in the meta-GGA r²SCAN or LAK. With that density held, the empty levels are found at four special k-points. A line's energy is its level, plus the cost in total energy of the whole hole in the same functional, plus one constant for each method, which puts crystalline ZnO's highest peak at 537.6 eV, the median of seven published spectra, which span 1.1 eV. Lines are Gaussians, 1 eV wide at half height, and there are no vibrations or excitations of a second electron. Everything is for 528 to 548 eV. The edge is where the cross-section first reaches 0.25 Mb, the mean energy is weighted by it, and a peak is a maximum that stands out by 3% of the highest. An initial-state shift is the depth of r²SCAN's 1s level with no hole, less the mean in the perfect cell. For that, the levels of the half of the atoms that lie furthest from the defect are aligned with the perfect cell's. The O is the hydroxyl's, or at a vacancy the one within 4 Å whose level the vacancy changes most, up or down. It's compared with the O at the same site of the perfect film. A film's spectrum would be the mean over all its O. The initial-state shifts aren't corrected for the charged defect's periodic images or background. In, Ga and Zn count as bonded to O within 2.65, 2.35 and 2.5 Å, and to H within 2.45, 2.2 and 2.25, and H to O within 1.3.", "film's_making": "The film is modelled by 8 cubic, periodic and stoichiometric cells of 168 atoms, with no surface and no hydrogen of their own. A learned potential cooled each from a melt, at 10 K/ps from 1,900 to 700 K, at no pressure. r²SCAN relaxed the cells to zero pressure, though a cube keeps a shear stress of about 1 GPa, and aged them: it put a vacancy (neutral, and +2) or a proton at each O, or a hydride beside each metal atom, relaxed, undid that and relaxed again, and kept any form that was over 0.04 eV lower with no O–O or metal–metal bond. A wider search can still find lower ones. A sputtered or ALD film isn't made so, and its structure may differ.", "known_errors": "At three sites in r²SCAN with a whole hole, a 3×3×3 mesh in place of the four k-points changed the cross-section by 1% on average, and moved the edge and peaks by at most 0.1 eV, though a faint peak can come or go. No larger cell was tried, and no second code has repeated a spectrum.", "lab_check": "Six measured peaks of crystalline β-Ga₂O₃, In₂O₃ and Mg(OH)₂ were compared with our nearest ones. On the scale that we had fixed beforehand, from the highest peaks of ZnO and MgO, r²SCAN's with a whole hole were 1.0 eV off on average, or 30% of the peaks' spacing, which misses our bar of 15%. That matched different peaks of MgO, so after seeing the spectra we set the scale here on ZnO alone. On it the miss is 0.5 eV (15%) with a whole hole in either functional, which is no fresh test. Half a hole does as well on the oxides, but gives no separate first peak in the hydroxide. The heights weren't checked, and we found no measured spectrum of a film like these or of a defect.", "series": "O K edges: added H atoms in amorphous InGaZnO₄", "cell": {"name": "cell 6, site 131", "atoms_with_no_defect": "In24 Ga24 Zn24 O96", "side_Å": 12.75, "film's_density_g/cm³": 5.84}, "charge": "+1", "hydrogen_is": "a hydroxyl", "atoms_within_4_Å_of_the_defect_or_described_below,_by_their_numbers_in_this_cell,_xyz_in_Å": "H 168: 0.00 0.00 0.00; O 100: -0.97 -0.04 0.08; O 85: 1.51 -1.77 -0.16; O 122: 0.28 -0.61 -2.25; Ga 47: -1.37 -1.11 -1.56; Zn 50: -1.40 1.59 1.18; Zn 66: -1.31 -1.67 1.35; O 144: 2.04 1.54 -0.13; O 160: 0.06 -0.98 2.57; Zn 49: 1.83 -1.33 1.68; Ga 37: 2.21 -0.84 -1.67; O 97: 0.19 1.89 2.26; O 131: -1.54 -2.62 -0.46; Ga 33: 1.99 1.62 1.70; O 141: -1.79 2.75 -0.25; O 143: -2.88 0.10 -1.86; O 104: -2.19 0.82 2.78; In 5: 0.62 -3.66 -0.32; O 126: 2.98 0.19 2.24; In 15: 0.53 0.99 -3.59; Ga 40: -3.00 1.89 -1.25; Ga 28: -0.38 0.55 3.73; O 124: 2.53 0.70 -2.88; O 139: -0.16 -3.56 1.73; In 19: 1.82 3.33 -1.25", "O": "atom 100", "is": "a hydroxyl's O", "neighbours_(and_how_many_O_each_metal_has)": "Ga at 2.01 Å (5 O), Zn at 2.01 Å (4 O), Zn at 2.10 Å (5 O); H at 0.971 Å", "from_the_defect_Å": 0.97, "in_the_perfect_film": "Ga at 1.96 Å (5 O), Zn at 1.96 Å (4 O), Ga at 2.02 Å (5 O), Zn at 2.09 Å (5 O)", "moved_from_there_Å": 0.81, "initial-state_shift_in_r²SCAN_eV": 0.66, "of_which_the_change_from_the_perfect_film_eV": 0.82, "absorption_in_the_perfect_film": {"cross-section_in_Mb_at_every_0.5_eV_from_528_eV": {"r²SCAN, whole hole": "0.00 0.00 0.00 0.00 0.00 0.01 0.03 0.07 0.16 0.29 0.49 0.70 0.84 1.01 1.19 1.16 0.93 0.80 0.74 0.71 0.71 0.66 0.69 0.76 0.66 0.57 0.57 0.54 0.48 0.45 0.42 0.39 0.38 0.38 0.34 0.30 0.32 0.34 0.36 0.38 0.36", "r²SCAN, half a hole": "0.00 0.00 0.00 0.00 0.01 0.02 0.05 0.10 0.17 0.28 0.44 0.58 0.66 0.89 1.17 1.20 1.06 0.99 0.93 0.87 0.76 0.77 0.96 1.00 0.84 0.78 0.76 0.69 0.64 0.60 0.53 0.49 0.49 0.45 0.39 0.39 0.40 0.41 0.44 0.43 0.40", "LAK, whole hole": "0.00 0.00 0.00 0.00 0.00 0.01 0.03 0.09 0.18 0.31 0.52 0.71 0.83 1.00 1.18 1.12 0.87 0.75 0.72 0.69 0.68 0.63 0.66 0.71 0.62 0.52 0.53 0.52 0.48 0.45 0.42 0.38 0.36 0.37 0.33 0.29 0.31 0.34 0.36 0.38 0.35"}, "peaks_in_eV_(and_Mb)": {"r²SCAN, whole hole": "535.2 (1.21), 539.5 (0.76)", "r²SCAN, half a hole": "535.3 (1.23), 539.3 (1.02), 547.1 (0.44)", "LAK, whole hole": "535.1 (1.20), 539.4 (0.71)"}, "edge_eV": {"r²SCAN, whole hole": 532.38, "r²SCAN, half a hole": 532.4, "LAK, whole hole": 532.29}, "mean_energy_eV": {"r²SCAN, whole hole": 538.74, "r²SCAN, half a hole": 539.11, "LAK, whole hole": 538.69}}, "absorption_with_the_defect": {"cross-section_in_Mb_at_every_0.5_eV_from_528_eV": {"r²SCAN, whole hole": "0.00 0.00 0.00 0.00 0.00 0.00 0.00 0.00 0.00 0.01 0.04 0.09 0.21 0.45 0.75 1.01 1.17 1.27 1.19 1.07 1.03 1.02 1.04 1.00 0.92 0.83 0.80 0.77 0.70 0.64 0.57 0.49 0.40 0.36 0.35 0.34 0.31 0.30 0.29 0.28 0.29", "r²SCAN, half a hole": "0.00 0.00 0.00 0.00 0.00 0.00 0.00 0.00 0.01 0.02 0.05 0.10 0.16 0.25 0.36 0.47 0.68 0.90 0.98 1.06 1.07 1.10 1.12 1.18 1.30 1.27 1.16 1.03 0.99 0.97 0.87 0.70 0.57 0.52 0.49 0.45 0.41 0.38 0.36 0.33 0.31", "LAK, whole hole": "0.00 0.00 0.00 0.00 0.00 0.00 0.00 0.00 0.00 0.01 0.04 0.10 0.24 0.52 0.84 1.04 1.12 1.20 1.16 1.03 0.98 0.98 1.00 0.95 0.86 0.78 0.75 0.74 0.69 0.64 0.57 0.50 0.42 0.36 0.34 0.34 0.31 0.29 0.28 0.28 0.29"}, "peaks_in_eV_(and_Mb)": {"r²SCAN, whole hole": "536.5 (1.27)", "r²SCAN, half a hole": "540.1 (1.31)", "LAK, whole hole": "536.6 (1.21)"}, "edge_eV": {"r²SCAN, whole hole": 534.1, "r²SCAN, half a hole": 534.5, "LAK, whole hole": 534.03}, "mean_energy_eV": {"r²SCAN, whole hole": 539.57, "r²SCAN, half a hole": 540.43, "LAK, whole hole": 539.53}}, "change_from_the_perfect_film_eV": {"edge": {"r²SCAN, whole hole": 1.72, "r²SCAN, half a hole": 2.1, "LAK, whole hole": 1.74}, "mean energy": {"r²SCAN, whole hole": 0.83, "r²SCAN, half a hole": 1.31, "LAK, whole hole": 0.84}}, "run_times": ["r²SCAN ground state, with core levels and field gradients, in VASP, 2 runs (168 to 169 atoms): 497 to 627 s each on 16 vCPUs (AMD EPYC, Intel Xeon).", "r²SCAN single point with a core hole, and its absorption at that density, in VASP, 2 runs (168 to 169 atoms): 2,047 to 4,329 s each on 16 vCPUs (AMD EPYC).", "r²SCAN single point with half a core hole, and its absorption at that density, in VASP, 2 runs (168 to 169 atoms): 2,135 to 2,647 s each on 16 vCPUs (AMD EPYC, Intel Xeon).", "LAK single point with a core hole, and its absorption at that density, in VASP, 2 runs (168 to 169 atoms): 1,794 to 2,205 s each on 16 vCPUs (AMD EPYC).", "LAK ground state, with core levels and field gradients, in VASP, 2 runs (168 to 169 atoms): 847 s each on 16 vCPUs (AMD EPYC, Intel Xeon)."]}